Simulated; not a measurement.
{"formula": "Ca4In2Sn5", "space_group": "P2/m", "property": "optical response and colour of a metal", "method": {"name": "r²SCAN", "program": "dft", "known_error": "In our tests on 21 metals, its reflectance near 633 nm missed the measured one by 4 percentage points in the median, but by 19 to 28 in copper, TiN and AuAl₂, and in an earlier test by 38 in VN."}, "notes": ["The spectrum is that of independent particles, without local fields or spin–orbit coupling. The free electrons' damping isn't calculated, but taken as 0.1 eV. The transitions between bands are smeared by 0.1 eV, and their lifetimes, which would smooth peaks and dips, are left out.", "A reflectance is a flat surface's at normal incidence, and the colour is that of its mirror reflection in daylight. They and ε are means over polarisations. The film is free-standing and has that mean ε, and the sunlight is AM1.5G. The sphere is far smaller than the wavelength, and a value for a range is a mean over photon energy.", "The lowest plasmon is taken as the first energy at which ε₁ rises through zero with an ε₂ under 2, or under 5 if that zero is sharp. The strongest peak of energy loss can lie far higher. Over 8 eV ε₁ often grazes zero, so the plasmon can be many eV wide, and another zero could have counted. Its energy hasn't been tested against measurement."], "caution": "The crystal's structure or ground state is in some doubt; see the notes after the results.", "structure": {"cell": {"a": 8.264, "b": 3.449, "c": 10.511, "beta": 86.05}, "sites": [["Ca", "2m", 0.2106, 0, 0.4309], ["Ca", "2m", 0.3208, 0, 0.8963], ["In", "2n", 0.4383, 0.5, 0.6332], ["Sn", "1b", 0, 0.5, 0], ["Sn", "2n", 0.078, 0.5, 0.7004], ["Sn", "2n", 0.3153, 0.5, 0.1669]], "relaxed_in": "r²SCAN", "starting_structure": "a calculated one from the Alexandria database"}, "values": {"unscreened_plasma_energy_of_free_electrons_eV": 4.63, "least_unscreened_plasma_energy_over_polarisations_eV": 2.72, "polarisation_of_plasmon_and_onset": "in the direction in which the crystal conducts best", "lowest_plasmon_eV": 12.65, "interband_onset_eV": null, "reflectance_percent": {"450 nm": 65, "550 nm": 70, "633 nm": 71, "650 nm": 72}, "permittivity_at_633_nm": {"ε1": -13, "ε2": 19}, "interband_ε2": {"0.5 eV": 75, "0.75 eV": 58, "1 eV": 52, "1.25 eV": 40, "1.5 eV": 31, "2 eV": 18, "3 eV": 9.7, "5 eV": 5.2}, "plasmonic_quality_−ε1/ε2_at_633_nm": 0.67, "colour_CIELAB": {"L*": 87, "a*": 0, "b*": 4, "C*": 4}, "sunlight_absorbed_by_an_opaque_piece_percent": 28, "daylight_through_a_10_nm_film_percent": 24, "width_of_hyperbolic_range_eV": 0.0, "absorption_of_a_small_sphere_in_water_um2_per_um3": {"400 to 700 nm": 17, "700 to 1350 nm": 2.9}, "mean_interband_ε2_from_800_to_2500_nm": 51}, "ground_state": {"method": "r²SCAN", "program": "dft", "energy_above_hull_meV_per_atom": 99, "magnetic_order": "none"}, "notes_on_the_results": {"notes": ["The free electrons' plasma energy is 4.63 eV (6.5 along b, 3.8 at 11° from a and 2.7 at 15° from c). The plasmon is given for light polarised in the direction in which the crystal conducts best. With the transitions between bands, the lowest plasmon lies at 12.65 eV, where that polarisation's ε₁ rises through zero and ε₂, with the free electrons' part, is 0.27.", "For light polarised in the direction in which the crystal conducts best, the ε₂ of the transitions between bands is already over 1 at 0.3 eV, the lowest energy that is looked at, so no onset is given. A clear window, in which it stays under 1 just above the plasmon, is looked for only where the plasmon lies under 5 eV.", "At 633 nm, by axis, ε is −19 + 9.0i along b, −12 + 25i at 34° from a and −7.4 + 24i at 38° from c. Depending on the polarisation, the reflectance runs from 63 to 83%, a contrast of 20 points.", "The absorption of a small sphere of it in water has no strong, clear peak between 0.5 and 5 eV, but rises to 100 μm² per μm³ by 5 eV. The sphere's plasmon needs ε₁ near −3.5 and a small ε₂.", "From 0.31 eV to 1.35 eV, ε₁ is negative for one polarisation and positive for another. But to count as hyperbolic it has to be larger in size than ε₂ in both, and no such range is 0.05 eV wide. Within that stretch it comes nearest at 0.76 eV, where ε is −79 + 59i along b and 16 + 55i at 20° from c.", "The remaining notes are on the crystal's structure and ground state.", "The crystal's relaxation moved far from the starting structure.", "Started from a learned potential's guess instead, DFT relaxes the crystal into another form, with space group P2/m and 29.69 Å³ per atom, which is 14 meV per atom lower, and which the energy above the hull doesn't count."]}, "run_times": {"this_property": ["r²SCAN single point with independent-particle optics (11 atoms, 216 k-points, 108-point k-mesh for the optics, 173 bands, k·p interpolation between the k-points): 73 s on 16 vCPUs (Intel Xeon)."]}}